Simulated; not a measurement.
{"formula": "MgRuNbO6", "space_group": "P4_2nm", "property": "magnetic ground state among collinear orders", "method": {"name": "r²SCAN", "program": "dft", "known_error": "On insulators without a U in our tests, it told rightly whether a magnet has a net moment or is an antiferromagnet in 124 of 135, missed measured ordered moments by 0.4 μB on average, and gave an order to 9 of 22 that really have none. Its competing phases and elements may have used one too. Put on one zero, their energies agreed within 0.13 meV per atom in nine of ten, but about one magnetic run in fifty ended in another state."}, "notes": ["The moments are spins alone, and a site's is that within a sphere whose radius is about 0.4 of its atom's shortest bond. That holds only a third to three quarters of a 4d or 5d ion's spin.", "A label such as O1 counts that element's sites, in the structure's order."], "caution": "Some of these results are doubtful; see the notes after them.", "values": {"magnetic_order": "antiferromagnetic", "kind_of_order_is_decided_in_this_method": true, "net_moment_μB_per_formula_unit": 0.0, "site_moments_μB": {"Ru": [1.52, -1.52], "O1": [0.12, -0.12], "O2": [0.1, -0.1], "O3": [0.06, -0.06]}, "list_of_orders": [{"order": "the ground state's order (spins opposed in all of the Ru–Ru pairs at 4.68 Å and half at 5.62 Å)", "energy_meV_per_magnetic_atom": -47}, {"order": "spins opposed in half of the Ru–Ru pairs at 4.68 Å and half at 5.62 Å", "energy_meV_per_magnetic_atom": -26}, {"order": "spins opposed in none of the Ru–Ru pairs at 4.68 Å and all at 5.62 Å", "energy_meV_per_magnetic_atom": -6.4}, {"order": "spins opposed in none of the Ru–Ru pairs at 4.68 Å and half at 5.62 Å", "energy_meV_per_magnetic_atom": -3.4}, {"order": "parallel spins", "energy_meV_per_magnetic_atom": 0}]}, "structure": {"cell": {"a": 4.684, "c": 9.078}, "sites": [["Mg", "2a", 0, 0, 0], ["Ru", "2a", 0, 0, 0.3308], ["Nb", "2a", 0, 0, 0.6688], ["O", "4c", 0.1883, 0.1883, 0.4953], ["O", "4c", 0.1985, 0.1985, 0.1753], ["O", "4c", 0.2051, 0.2051, 0.823]], "relaxed_in": "r²SCAN", "starting_structure": "a calculated one from the Alexandria database"}, "ground_state": {"method": "r²SCAN", "program": "dft", "energy_above_hull_meV_per_atom": 44}, "notes_on_the_results": {"notes": ["By their coarse meshes of k-points, the list's energies can be several meV off.", "Spins are opposed in all of the Ru–Ru pairs at 4.68 Å and in half at 5.62 Å. The spins form (111) layers 1.6 Å apart, two up and two down.", "This is the lowest state found from eight collinear starts. The list's distances and energies, per Ru, are from rougher runs with fewer k-points, on the structure relaxed from parallel spins. With the two compared states relaxed and with the full k-points, this state lies 48 meV per Ru below parallel spins. The list leaves out further states, from −39 up.", "Without a U, the gap in r²SCAN of a compound with moments on an open d shell can be several times too narrow.", "The ground state leaves out spin–orbit coupling, which is strong on Ru, and can change or remove the moments, and with them the order and any gap."]}}